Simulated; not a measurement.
{"material": "amorphous SiO₂/largely crystalline HfO₂ with an oxide layer of 75% Be and 25% Ga", "family": "dipole layers between amorphous silica and largely crystalline hafnia", "design": {"dopant": "Ga", "codopant": "Be", "share": 75}, "added_cations_1e14_per_cm2": {"Be": 5.44, "Ga": 1.81}, "method": "Learned potentials made this structure. NEP89 quenched the two films, and PET-MAD relaxed them, and then, with every mass set to 25 u, melted the middle of the stack at 5000 K, held it at 3200 K for 4.5 ps, cooled it to 1400 K in 9 ps and then to 100 K, and relaxed it. r²SCAN at 500 eV (PAW, Γ point, dipole correction) then relaxed it for up to 12 steps, towards 0.12 eV/Å. Atoms tagged 0 stayed where the potentials put them, and those tagged 2 moved as one body. The undoped stacks' and crystalline oxides' values were calculated beforehand in the DFT code, with the same PAW files. A threshold shift is the vacuum step of a blank, which is the same stack with a layer of HfO₂, less this stack's.", "check_against_measurements": "This method missed its check: for six elements, differences between mean shifts were 0.32 V off, where 0.25 was allowed and predicting no change gives 0.44. That supports a large change's direction, and not its size. The other quantities are unchecked. No measured shift was compared for Be. No measured shift was compared for Ga.", "limits": "There is no silicon channel, gate metal or fixed charge, and the layer was put at the interface by hand. The potentials have no explicit long-range electrostatics. PET-MAD's energies favour large dipoles more than r²SCAN's do, so it probably exaggerates differences between layers. The slab's free faces can set its gap. The melt's height is fixed by an assumed volume for each oxide, which the added thickness mostly repeats.", "note": "This is one small glass. Its step scatters from glass to glass by 0.6 to 1.2 V, depending on the layer, so only the mean of many is a prediction. A state's shares are as the DFT code divides it among the atoms, and another division would give other shares.", "zero_of_the_shifts": "The blank only adds HfO₂ to HfO₂, which should shift nothing, yet its vacuum step lies 0.26 ± 0.05 V from that of the stack with no layer, for an unknown cause. So the zero of these shifts is unsure by about that much, and those from the blank were mostly more negative than the measured ones.", "threshold_shift_of_all_cells_V": {"mean": 0.144, "standard_error": 0.078, "cells": 127, "mean_from_the_stack_with_no_layer": 0.412}, "r2SCAN": {"vacuum_step_hafnia_less_silica_eV": -0.364, "slab_gap_eV": 4.336, "highest_filled_state_shares": {"O": 0.95, "Si": 0.0, "Hf": 0.05, "Be": 0.0, "Ga": 0.0}, "lowest_empty_state_shares": {"O": 0.43, "Si": 0.04, "Hf": 0.49, "Be": 0.01, "Ga": 0.04}, "threshold_shift_V": -1.563, "largest_force_left_eV_per_angstrom": 0.09, "dopants": {"Be": {"effective_coordination_number": 3.11, "oxygen_bond_angstrom": 1.563, "share_of_its_oxygens_on_Si": 0.5, "share_of_its_oxygens_on_Hf": 0.56}, "Ga": {"effective_coordination_number": 4.13, "oxygen_bond_angstrom": 1.889, "share_of_its_oxygens_on_Si": 0.22, "share_of_its_oxygens_on_Hf": 0.78}}, "Si_O_Si_bridges": 39, "oxygens_on_one_Si": 18, "O_O_bonds": 0}, "structure_from_the_learned_potentials": {"cell_angstrom": [10.5, 10.5, 28.0], "elements": "O O O O Si O O Si Si Si O O Si O O O O Si Si O O O O O Si Si O Si O O O O O Si Si Si O Si Si Si Si O O O O O O Si O O O O O O O O O O Si Si Si O O Si O O Si O O O Si O O O O O Hf O O Hf O O O O Hf O O O O O O O Hf O Hf O Hf O O Hf O O Hf Hf Hf Hf O Hf Hf O O Hf O O Hf O O O O O O Hf Hf O Hf O O O O O Hf Hf Hf O O Hf O Hf O O Hf O O O O Be Be Be Be O O O O Be Ga O O O Be O Ga", "tags": "10110100000110001001000101100101011111111000110110010101111011101001000121111222212212211111221112221112111221121212212121112112121222221221122211111111111111111", "positions_angstrom": [[2.336, 6.541, 10.454], [8.428, 9.501, 7.507], [0.828, 2.341, 9.93], [4.033, 4.295, 15.763], [6.46, 1.243, 6.03], [0.097, 6.361, 13.985], [7.334, 5.438, 5.748], [0.918, 10.482, 6.545], [5.293, 10.36, 8.275], [8.407, 6.592, 6.206], [3.147, 2.494, 6.114], [10.236, 3.729, 13.007], [7.557, 8.245, 11.451], [2.041, 4.934, 6.084], [6.105, 4.55, 7.997], [6.341, 0.931, 7.623], [5.146, 0.096, 9.866], [0.314, 2.493, 8.357], [7.405, 8.448, 8.202], [2.013, 9.672, 10.304], [0.814, 1.424, 7.267], [8.409, 8.034, 5.375], [5.873, 8.886, 7.814], [4.694, 5.272, 10.173], [0.693, 5.272, 6.952], [4.501, 0.714, 13.369], [3.023, 1.464, 10.866], [3.574, 0.929, 6.159], [9.287, 2.164, 8.75], [5.124, 2.705, 9.75], [3.861, 0.274, 7.634], [3.482, 10.128, 12.592], [2.281, 0.068, 5.647], [0.699, 9.367, 9.382], [3.364, 5.497, 11.132], [9.683, 7.551, 17.927], [6.265, 5.414, 12.98], [0.889, 6.472, 9.741], [9.785, 1.472, 10.181], [8.79, 3.122, 12.566], [2.235, 0.092, 11.637], [7.872, 6.982, 7.698], [10.147, 10.115, 5.596], [5.003, 0.852, 5.361], [6.079, 7.944, 12.18], [0.157, 7.923, 9.803], [0.218, 3.897, 7.616], [4.698, 1.449, 10.644], [0.848, 0.683, 12.197], [9.927, 5.966, 6.18], [1.153, 6.205, 8.179], [8.219, 6.707, 11.523], [7.592, 0.254, 5.37], [0.249, 8.993, 13.543], [3.555, 4.084, 8.124], [9.043, 1.818, 11.548], [6.693, 5.934, 16.543], [5.282, 1.467, 12.123], [0.191, 4.785, 14.191], [6.264, 4.364, 6.366], [5.372, 6.724, 13.038], [10.05, 10.434, 9.849], [10.424, 5.369, 10.343], [4.898, 4.13, 9.038], [8.25, 4.316, 11.578], [6.743, 2.852, 5.916], [3.355, 4.049, 6.499], [2.664, 4.065, 11.3], [0.94, 9.397, 7.749], [4.732, 4.597, 5.81], [8.635, 9.6, 5.898], [7.437, 8.52, 9.83], [4.549, 9.496, 20.824], [8.321, 9.455, 12.17], [4.115, 6.707, 16.887], [6.33, 2.529, 16.562], [9.894, 4.033, 17.293], [7.318, 0.75, 22.584], [2.02, 9.494, 20.618], [0.778, 2.496, 22.206], [7.318, 7.752, 22.595], [0.826, 4.285, 18.678], [7.318, 4.245, 22.59], [4.874, 4.25, 22.632], [7.262, 1.345, 15.206], [4.874, 7.744, 22.635], [4.553, 2.498, 20.819], [5.935, 7.866, 18.38], [8.425, 0.616, 19.0], [8.457, 4.078, 18.884], [1.543, 6.091, 16.552], [3.177, 7.72, 18.985], [6.023, 2.497, 22.213], [9.796, 9.496, 20.827], [0.557, 8.034, 15.095], [3.318, 4.244, 18.772], [7.291, 2.357, 18.422], [4.876, 0.749, 22.635], [7.269, 6.005, 20.635], [6.021, 9.496, 22.216], [1.083, 9.73, 16.519], [9.496, 8.495, 16.627], [2.678, 2.878, 15.374], [0.773, 5.997, 22.209], [1.94, 2.43, 18.495], [9.76, 0.246, 16.866], [8.456, 7.936, 18.955], [3.435, 7.746, 21.104], [6.017, 5.997, 22.216], [1.088, 2.738, 16.614], [3.618, 2.106, 17.141], [8.682, 7.748, 21.117], [6.025, 4.168, 18.572], [7.268, 9.498, 20.631], [7.158, 5.928, 18.376], [4.552, 5.998, 20.816], [10.13, 4.25, 22.637], [7.615, 10.364, 16.72], [2.071, 7.75, 22.582], [0.654, 0.774, 18.414], [9.798, 6.0, 20.823], [2.178, 5.955, 18.432], [6.922, 9.646, 18.518], [3.115, 0.754, 19.064], [3.438, 4.248, 21.101], [1.823, 4.471, 14.388], [9.231, 6.03, 17.615], [2.025, 2.499, 20.618], [5.761, 0.789, 18.581], [2.071, 4.244, 22.575], [2.021, 9.545, 18.345], [3.44, 0.747, 21.101], [8.686, 4.249, 21.116], [10.131, 0.748, 22.635], [9.8, 2.5, 20.823], [0.776, 9.494, 22.208], [3.409, 1.68, 14.061], [8.688, 0.748, 21.113], [2.071, 0.744, 22.572], [3.915, 9.572, 17.497], [3.064, 6.187, 15.163], [2.022, 6.003, 20.622], [10.129, 7.745, 22.639], [7.273, 2.502, 20.629], [9.25, 0.546, 14.798], [2.114, 2.785, 10.841], [4.289, 0.581, 17.964], [5.489, 6.618, 16.037], [7.396, 5.482, 12.101], [8.898, 2.224, 17.031], [5.698, 0.39, 14.396], [0.666, 7.726, 18.564], [2.455, 7.934, 14.754], [4.381, 8.018, 17.886], [9.726, 10.339, 13.063], [9.736, 4.391, 15.403], [3.859, 6.237, 12.518], [5.029, 7.007, 14.601], [9.156, 5.538, 11.031], [7.815, 2.602, 13.71], [4.82, 3.643, 17.312]]}, "structure_after_r2SCAN": {"cell_angstrom": [10.5, 10.5, 28.0], "elements": "O O O O Si O O Si Si Si O O Si O O O O Si Si O O O O O Si Si O Si O O O O O Si Si Si O Si Si Si Si O O O O O O Si O O O O O O O O O O Si Si Si O O Si O O Si O O O Si O O O O O Hf O O Hf O O O O Hf O O O O O O O Hf O Hf O Hf O O Hf O O Hf Hf Hf Hf O Hf Hf O O Hf O O Hf O O O O O O Hf Hf O Hf O O O O O Hf Hf Hf O O Hf O Hf O O Hf O O O O Be Be Be Be O O O O Be Ga O O O Be O Ga", "tags": "10110100000110001001000101100101011111111000110110010101111011101001000121111222212212211111221112221112111221121212212121112112121222221221122211111111111111111", "positions_angstrom": [[2.368, 6.513, 10.47], [8.428, 9.501, 7.507], [0.833, 2.265, 9.919], [4.14, 3.918, 15.601], [6.46, 1.243, 6.03], [0.243, 6.019, 13.724], [7.334, 5.438, 5.748], [0.918, 10.482, 6.545], [5.293, 10.36, 8.275], [8.407, 6.592, 6.206], [3.147, 2.494, 6.114], [10.413, 3.365, 12.848], [7.609, 8.083, 11.415], [2.041, 4.934, 6.084], [6.105, 4.55, 7.997], [6.341, 0.931, 7.623], [5.173, 0.08, 9.857], [0.314, 2.493, 8.357], [7.405, 8.448, 8.202], [2.07, 9.613, 10.194], [0.814, 1.424, 7.267], [8.409, 8.034, 5.375], [5.873, 8.886, 7.814], [4.702, 5.272, 10.16], [0.693, 5.272, 6.952], [4.643, 0.428, 13.226], [3.058, 1.402, 10.863], [3.574, 0.929, 6.159], [9.287, 2.164, 8.75], [5.132, 2.701, 9.742], [3.861, 0.274, 7.634], [3.643, 9.899, 12.366], [2.281, 0.068, 5.647], [0.715, 9.304, 9.36], [3.368, 5.425, 11.119], [9.801, 7.123, 17.684], [6.258, 5.183, 12.791], [0.923, 6.432, 9.754], [9.784, 1.386, 10.123], [8.883, 2.895, 12.538], [2.335, -0.042, 11.558], [7.872, 6.982, 7.698], [10.147, 10.115, 5.596], [5.003, 0.852, 5.361], [6.133, 7.77, 12.138], [0.171, 7.872, 9.816], [0.218, 3.897, 7.616], [4.727, 1.432, 10.63], [0.96, 0.516, 12.176], [9.927, 5.966, 6.18], [1.153, 6.205, 8.179], [8.25, 6.539, 11.439], [7.592, 0.254, 5.37], [0.448, 8.667, 13.26], [3.555, 4.084, 8.124], [9.025, 1.619, 11.485], [6.792, 5.441, 16.362], [5.353, 1.398, 12.088], [0.372, 4.456, 14.0], [6.264, 4.364, 6.366], [5.445, 6.533, 12.975], [10.059, 10.358, 9.803], [10.51, 5.281, 10.342], [4.898, 4.13, 9.038], [8.393, 4.16, 11.613], [6.743, 2.852, 5.916], [3.355, 4.049, 6.499], [2.678, 3.989, 11.224], [0.94, 9.397, 7.749], [4.732, 4.597, 5.81], [8.635, 9.6, 5.898], [7.452, 8.465, 9.823], [4.669, 9.043, 20.597], [8.407, 9.246, 12.164], [4.209, 6.255, 16.749], [6.404, 2.095, 16.394], [10.018, 3.608, 17.078], [7.438, 0.297, 22.357], [2.14, 9.042, 20.391], [0.898, 2.044, 21.98], [7.437, 7.3, 22.369], [0.956, 3.856, 18.449], [7.437, 3.792, 22.363], [4.994, 3.798, 22.406], [7.404, 0.962, 15.06], [4.994, 7.292, 22.408], [4.673, 2.046, 20.592], [6.052, 7.418, 18.13], [8.559, 0.155, 18.753], [8.586, 3.637, 18.666], [1.66, 5.683, 16.332], [3.29, 7.297, 18.778], [6.143, 2.044, 21.986], [9.916, 9.043, 20.6], [0.687, 7.714, 14.846], [3.453, 3.809, 18.554], [7.394, 1.927, 18.226], [4.996, 0.296, 22.408], [7.389, 5.552, 20.408], [6.141, 9.043, 21.989], [1.176, 9.327, 16.314], [9.609, 8.061, 16.379], [2.774, 2.521, 15.218], [0.892, 5.544, 21.982], [2.054, 1.985, 18.289], [9.858, -0.162, 16.726], [8.58, 7.511, 18.717], [3.555, 7.294, 20.877], [6.137, 5.545, 21.989], [1.172, 2.31, 16.409], [3.713, 1.696, 16.939], [8.802, 7.296, 20.89], [6.146, 3.721, 18.405], [7.387, 9.045, 20.404], [7.309, 5.466, 18.177], [4.672, 5.546, 20.589], [10.25, 3.798, 22.41], [7.713, 9.938, 16.505], [2.191, 7.297, 22.355], [0.769, 0.35, 18.23], [9.918, 5.548, 20.596], [2.316, 5.523, 18.199], [7.019, 9.205, 18.298], [3.235, 0.308, 18.838], [3.558, 3.795, 20.874], [1.99, 4.126, 14.181], [9.354, 5.596, 17.406], [2.144, 2.046, 20.391], [5.87, 0.343, 18.384], [2.191, 3.791, 22.348], [2.136, 9.103, 18.127], [3.56, 0.294, 20.874], [8.806, 3.796, 20.889], [10.251, 0.296, 22.409], [9.92, 2.048, 20.596], [0.896, 9.042, 21.981], [3.507, 1.289, 13.966], [8.808, 0.295, 20.886], [2.191, 0.292, 22.345], [4.033, 9.128, 17.283], [3.211, 5.827, 14.97], [2.142, 5.55, 20.395], [10.249, 7.292, 22.413], [7.393, 2.05, 20.402], [9.413, 0.194, 14.67], [2.103, 2.689, 10.856], [4.406, 0.132, 17.76], [5.608, 6.221, 15.952], [7.443, 5.29, 11.994], [8.975, 1.812, 16.803], [5.859, 0.019, 14.18], [0.781, 7.304, 18.325], [2.584, 7.585, 14.622], [4.489, 7.588, 17.696], [9.898, 10.056, 12.961], [9.909, 4.068, 15.206], [3.883, 6.075, 12.541], [5.19, 6.749, 14.555], [9.28, 5.403, 11.102], [7.929, 2.366, 13.686], [4.922, 3.244, 17.143]]}, "run_times": ["melt and quench of 2 cells with the learned potential PET-MAD, 64 runs (161 atoms): 1,880 to 5,848 s each on 4 vCPUs (AMD EPYC, Intel Xeon).", "r²SCAN relaxation, 127 runs (161 atoms): 128 to 845 s each on 16 vCPUs (AMD EPYC, Intel Xeon).", "HSE06 single point, 4 runs (161 atoms): 317 to 617 s each on 16 vCPUs (AMD EPYC)."]}